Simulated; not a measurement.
{"formula": "Cr2FeN", "space_group": "Cmcm", "property": "magnetic ground state among collinear orders", "method": {"name": "r²SCAN", "program": "dft", "known_error": "On metals of V to Ni other than oxides and halides in our tests, it told rightly whether a magnet has a net moment or is an antiferromagnet in 82 of 96, made strong magnets' net moments 14% too large on average, and gave moments to 13 of 22 that have no magnetic order. Its competing phases and elements may have used any of our builds. Put on one zero, their energies agreed within 0.13 meV per atom in nine of ten, but about one magnetic run in fifty ended in another state."}, "notes": ["The moments are spins alone, and a site's is that within a sphere whose radius is about 0.4 of its atom's shortest bond.", "Plain r²SCAN's moments in the antiferromagnetic metals that we tested were about right where the measured ones are large, but 1 to 2 μB too high where those are about 2 μB or less. Plain r²SCAN also gives moments, small or large, to many metals that have no magnetic order.", "r²SCAN puts the magnetic metals Cr, Fe and Co too low in energy beside many of their compounds, so this crystal's energy above the hull may be too high."], "caution": "Some of these results are doubtful; see the notes after them.", "values": {"magnetic_order": "antiferromagnetic", "kind_of_order_is_decided_in_this_method": true, "net_moment_μB_per_formula_unit": 0.0, "site_moments_μB": {"Cr": [1.89, -1.89], "Fe": [3.0, -3.0], "N": [0.05, -0.05]}, "list_of_orders": [{"order": "the ground state's order (spins opposed in 2/3 of the Cr–Fe pairs at 2.60 Å, 2/3 of the Cr–Cr pairs at 2.83 Å, none at 3.94 Å and 2/3 of the Cr–Fe pairs at 4.69 Å)", "energy_meV_per_magnetic_atom": -55}, {"order": "spins opposed in 2/3 of the Cr–Fe pairs at 2.60 Å, 1/3 of the Cr–Cr pairs at 2.83 Å, all at 3.94 Å and 1/3 of the Cr–Fe pairs at 4.69 Å", "energy_meV_per_magnetic_atom": -23}, {"order": "Cr opposed to Fe (spins opposed in all of the Cr–Fe pairs at 2.60 Å, none of the Cr–Cr pairs at 2.83 Å, none at 3.94 Å and all of the Cr–Fe pairs at 4.69 Å)", "energy_meV_per_magnetic_atom": 0}]}, "structure": {"cell": {"a": 2.702, "b": 4.791, "c": 13.349}, "sites": [["Cr", "8f", 0, 0.3392, 0.0912], ["Fe", "4c", 0, 0.9732, 0.25], ["N", "4a", 0, 0, 0]], "relaxed_in": "r²SCAN", "starting_structure": "a calculated one from the Open Quantum Materials Database"}, "ground_state": {"method": "r²SCAN", "program": "dft", "energy_above_hull_meV_per_atom": 277}, "notes_on_the_results": {"notes": ["By their coarse meshes of k-points, the list's energies can be several meV off.", "The crystal's relaxation began in space group P6_3/mmc with 8 atoms in the primitive cell, and didn't keep that symmetry.", "Spins are opposed in all of the Cr–Fe pairs at 2.59 Å and in none of the Cr–Cr pairs at 2.70 Å. The spins form alternating (100) layers, 1.4 Å apart. In the usual hexagonal axes of the undistorted crystal, they are (110) layers. The pairs that N bridges at over 140° are Cr–N–Cr at 3.95 Å (180°) and 4.06 Å (180°), all parallel.", "This is the lowest state found from 24 collinear starts. The list's distances and energies, per Cr or Fe atom, are from rougher runs with fewer k-points, on the structure relaxed from parallel spins. With the two compared states relaxed and with the full k-points, this state lies 89 meV per Cr or Fe atom below the state that parallel spins led to. Some spins of a parallel start turned over by themselves, so there is no relaxed parallel state to compare with. One of the rougher runs did end with its spins parallel on Cr and Fe with the smaller Cr opposed (0.8 to 2.1 μB on Cr), at +121 on the list's scale. The list leaves out further states, from +28 up."]}}